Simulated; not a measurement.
{"formula": "Na2LiCuO2", "space_group": "P4_2/mnm", "property": "orbital make-up of the electronic states", "method": {"name": "r²SCAN, with Löwdin's projections of the states", "program": "our DFT code", "known_error": "In our tests on 61 crystals, our DFT code and VASP agreed within 0.05 eV on a centre and 1 point on a share nine times in ten, but another choice of orbitals often changes a share by 10 to 60% of itself, and typically moves a centre by 0.1 eV, or by 0.3 for an early metal's d and 0.7 for a metal's p."}, "notes": ["Our DFT code projects the states on free atoms' orbitals, made orthogonal by Löwdin's method, and our own script averages over energy, so counts and shares are approximate.", "A shell's centre is the mean energy of the middle 80% of its filled states, over all its element's atoms, and its marks are the means around their 10% and 90% points. Its count includes its share of the bonds, so a formally empty shell has one too.", "What a shell has below the lowest energy that is counted, as in the 2s bands of N, O and F, is left out, so its count can be short.", "Energies are from the valence-band top, and states are counted down to −12 eV. A shell may have gaps between its marks, so its centre is a mean and needn't be a level. Weight in a distant band can pull a mark far out, and the centre too.", "The shares of the highest filled and the lowest empty state are means over any states that are degenerate with them. Those within 0.3 eV can differ, since a flatter band nearby can outweigh that state.", "The remaining notes are on the crystal's structure and ground state.", "r²SCAN binds monovalent Cu in oxides too weakly against divalent Cu and the metal, by about 0.1 eV for each Cu atom in our test against measurement. So it makes Cu₂O unstable against CuO and Cu, though the real one is stable.", "r²SCAN puts Cu's and Ag's filled d levels too high, so such a compound's gap is typically 0.8 to 1.5 eV too narrow, and can close."], "caution": "Some of these results are doubtful; see the notes after them.", "values": {"filled_shells": {"Cu 3d": {"electrons_per_atom": 9.5, "centre_eV": -1.48, "lower_mark_eV": -3.5, "upper_mark_eV": -0.1}, "O 2p": {"electrons_per_atom": 5.3, "centre_eV": -2.55, "lower_mark_eV": -4.2, "upper_mark_eV": -0.3}}, "shares_within_0.3_eV_of_the_valence_band_top_percent": {"Cu 3d": 54, "O 2p": 43, "the rest": 4}, "shares_within_0.3_eV_of_the_conduction_band_bottom_percent": {"Cu 3d": 24, "O 2p": 13, "the rest": 63}, "shares_of_the_highest_filled_state_percent": {"O 2p": 51, "Cu 3d": 47, "the rest": 1}, "shares_of_the_lowest_empty_state_percent": {"Cu 3d": 32, "O 2p": 13, "the rest": 55}}, "structure": {"cell": {"a": 5.071, "c": 6.311}, "sites": [["Na", "4d", 0, 0.5, 0.25], ["Li", "2a", 0, 0, 0], ["Cu", "2b", 0, 0, 0.5], ["O", "4f", 0.2499, 0.2499, 0]], "relaxed_in": "r²SCAN", "starting_structure": "a calculated one, made by putting other elements into a structure from the Materials Project or the Crystallography Open Database and relaxing it with the learned potential PET-OMat"}, "ground_state": {"method": "r²SCAN", "program": "our DFT code", "energy_above_hull_meV_per_atom": 34, "magnetic_order": "none"}, "notes_on_the_results": {"notes": ["The rest of the states lies in shells that aren't named, such as most elements' outer s, or in no orbital, as between the atoms. At the conduction-band bottom it is so large that the named shells are a poor description. Most metals' empty p shells aren't projected on, so their neighbours' counts and shares take in part of that weight."]}, "run_times": {"this_property": ["Our DFT code, r²SCAN single point with density of states (12 atoms, 100 k-points, 1,089-point k-mesh for the density of states): 10 s on 16 vCPUs (Intel Xeon)."]}}